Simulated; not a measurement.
{"formula": "AgI", "space_group": "P6_3mc", "property": "relaxed structure and ground state", "method": {"name": "rev-vdW-DF2", "program": "VASP 6.6.1", "in_general": "The crystal is relaxed with density functional theory in VASP, a plane-wave PAW code, using rev-vdW-DF2, a nonlocal van der Waals functional, with spin. DFT starts from a learned potential's guess (PET-MAD or PET-OMat) where that lies near the starting structure, and from the starting structure too where the guess goes far. A few collinear magnetic orders are tried wherever a moment survives, and the relaxation keeps the starting symmetry unless such an order lowers it. All this is at 0 K, for perfectly ordered crystals, without zero-point energy, spin–orbit coupling or a Hubbard U. VASP gives the energies, forces and stresses, and our own optimiser moves the atoms and the cell, with the stress corrected for the finite cutoff.", "caveats": ["Spin–orbit coupling, which is left out, may narrow this gap. In our tests on 207 iodides, pooled over methods from PBE and r²SCAN to hybrids and G₀W₀, it took 0.2 eV off the gap in the median, and up to 0.5."]}, "values": {"volume_Å3_per_atom": 35.03, "density_g_per_cm3": 5.56, "formation_energy_eV_per_atom": -0.183, "band_gap_eV": 1.2, "least_direct_gap_eV": 1.2, "magnetic_order": "none"}, "structure": {"cell": {"a": 4.617, "c": 7.59}, "sites": [["Ag", "2b", "1/3", "2/3", 0], ["I", "2b", "1/3", "2/3", 0.3731]], "relaxed_in": "rev-vdW-DF2", "starting_structure": "a measured one from the Crystallography Open Database", "before_relaxation": {"space_group": "P6_3mc", "cell": {"a": 4.59, "c": 7.52}, "sites": [["Ag", "2b", "1/3", "2/3", 0], ["I", "2b", "1/3", "2/3", 0.37]]}}, "measured": ["Measured at an unlisted temperature: a = 4.590 Å and c = 7.520 Å (Helmholz, The Journal of Chemical Physics, 1935; COD 1011025). Cells that old were often given in kX units, and so may be 0.2% too short. The relaxed volume is 2.1% larger. In the measured cell, the relaxed fractional coordinates put every atom within 0.02 Å of its measured place."], "notes_on_the_results": {"notes": ["Relaxed AgI: space group P6_3mc, 4 atoms in the primitive cell, 35.03 Å³ per atom, 5.56 g/cm³", "Neighbours: Ag has 4 I at 2.83 Å [AgI₄ tetrahedron]. I has 4 Ag at 2.83 Å.", "Formation energy: −0.183 eV per atom, from fcc Ag (space group Fm-3m) and solid I₂ (space group Cmce).", "Magnetism: no moments. No lower state came from starting with parallel or opposed spins.", "Band gap (rev-vdW-DF2): 1.20 eV, direct, at Γ. Spin–orbit coupling, which is left out, may narrow this gap. In our tests on 207 iodides, pooled over methods from PBE and r²SCAN to hybrids and G₀W₀, it took 0.2 eV off the gap in the median, and up to 0.5."]}, "run_times": {"this_calculation": ["The learned potential PET-MAD, first guess at the structure, which DFT may not use (4 atoms): 11 s on 4 vCPUs (AMD EPYC).", "VASP, rev-vdW-DF2 single point, 3 runs (4 atoms, 48 k-points, light settings): from 18 s to 23 s (spin-polarised) on 16 vCPUs, summing to 63 s.", "The learned potential PET-OMat, finite-difference Hessian to precondition DFT's relaxation, 2 runs (4 atoms): 8 to 9 s each on 4 vCPUs (Intel Xeon).", "VASP, rev-vdW-DF2 relaxation, 2 runs (4 atoms): 93 s (48 k-points, 4 steps) and 1.9 min (196 k-points, 3 steps) on 16 vCPUs.", "VASP, rev-vdW-DF2 single point with band energies (4 atoms, 75 k-points, bands at 63 k-points): 62 s on 16 vCPUs (Intel Xeon).", "Together these used 90 vCPU-minutes."]}}